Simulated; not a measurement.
{"series": "CH2C(O)CHCCH* → CH2CCHCCH* + O*, on the clean faces of conductors", "what_changes": "the face", "about": "These values are gathered from the members' own records, and the series may have further members that aren't given here. A pair of members is compared in the methods that have both. The methods disagree on it if two put it in opposite orders, each by more than any stated margin, and it's otherwise too close to tell if one is within that margin. Signs are counted likewise. A percentage is null where the mean size is within the margin. Agreement between methods doesn't show that they're right.", "quantities": [{"quantity": "the reaction's energy, in eV", "methods_and_checks": ["Plane-wave PAW DFT. rev-vdW-DF2 made the structures and vibrations, from starts that learned potentials proposed, and r²SCAN+rVV10, optB88-vdW and RPBE are single points on those structures. optB88-vdW is close kin to rev-vdW-DF2, so their agreement shows little, and RPBE has no dispersion, so it binds large fragments too weakly. A star marks what is adsorbed. Each fragment is alone in its cell on a clean face, where a film that grows is crowded and rough. Energies are electronic, with no zero-point energy unless they say so. Against 9 binding energies of H, O and small molecules on Ru, Rh and Ir, derived from measurements, the mean absolute error was 0.33 eV (29% of the mean size) in rev-vdW-DF2, 0.49 (43%) in r²SCAN+rVV10, 0.33 (29%) in optB88-vdW and 0.29 (25%) in RPBE. In rev-vdW-DF2, all of them were too strong. RPBE's error is mostly that of NH₃ and two alkanes, which it binds too weakly or not at all. In rev-vdW-DF2, 7 differences between them of over 0.2 eV (0.61 on average) were 25% off, and 100% had the right sign. So rev-vdW-DF2 missed our pass mark (0.2 eV and 25%, with differences under 50% off and 85% right in sign). Trends between faces are barely tested. No measured case had a halogen, a precursor or a large ligand, or was on Mo or a compound."], "members": [{"member": "IrAl(110)", "rev-vdW-DF2": 0.29, "r²SCAN+rVV10": 0.34, "optB88-vdW": 0.21, "RPBE": 0.44}, {"member": "Mo(110)", "rev-vdW-DF2": -1.34, "r²SCAN+rVV10": -1.43, "optB88-vdW": -1.29, "RPBE": -1.28}], "agreement": {"margin": 0.05, "all methods but RPBE": {"on_each_member's_sign": {"agree": 2, "disagree": 0}, "on_each_pair's_order": {"agree": 1, "disagree": 0}}, "all methods": {"on_each_member's_sign": {"agree": 2, "disagree": 0}, "on_each_pair's_order": {"agree": 1, "disagree": 0}}, "r²SCAN+rVV10 against rev-vdW-DF2": {"on_each_member's_sign": {"agree": 2, "disagree": 0}, "on_each_pair's_order": {"agree": 1, "disagree": 0}, "mean_difference": -0.02, "mean_absolute_difference_as_percent_of_the_mean_size": 8.6, "mean_absolute_difference_in_changes_between_members_as_percent_of_their_mean_size": 8.6}, "optB88-vdW against rev-vdW-DF2": {"on_each_member's_sign": {"agree": 2, "disagree": 0}, "on_each_pair's_order": {"agree": 1, "disagree": 0}, "mean_difference": -0.015, "mean_absolute_difference_as_percent_of_the_mean_size": 8.0, "mean_absolute_difference_in_changes_between_members_as_percent_of_their_mean_size": 8.0}, "RPBE against rev-vdW-DF2": {"on_each_member's_sign": {"agree": 2, "disagree": 0}, "on_each_pair's_order": {"agree": 1, "disagree": 0}, "mean_difference": 0.105, "mean_absolute_difference_as_percent_of_the_mean_size": 12.9, "mean_absolute_difference_in_changes_between_members_as_percent_of_their_mean_size": 5.5}}}, {"quantity": "the barrier, as the rise from the reactants to the highest of them, the top and the products, in eV", "methods_and_checks": ["Plane-wave PAW DFT. rev-vdW-DF2 made the structures and vibrations, from starts that learned potentials proposed, and r²SCAN+rVV10, optB88-vdW and RPBE are single points on those structures. optB88-vdW is close kin to rev-vdW-DF2, so their agreement shows little, and RPBE has no dispersion, so it binds large fragments too weakly. A star marks what is adsorbed. Each fragment is alone in its cell on a clean face, where a film that grows is crowded and rough. Energies are electronic, with no zero-point energy unless they say so. Against 15 barriers of small molecules on Ru, Rh, Ir and NiAl, derived from measurements (three are those of functionals that match molecular beams, one of them RPBE), the mean absolute error was 0.41 eV (46% of the mean size) in rev-vdW-DF2, 0.50 (55%) in r²SCAN+rVV10, 0.35 (39%) in optB88-vdW and 0.16 (18%) in RPBE. On average rev-vdW-DF2 put the 7 from the gas 0.56 eV (77%) too low, the 5 splittings on the surface 0.29 eV (31%) too low and the 3 recombinations 0.28 eV (22%) too high. In rev-vdW-DF2, 29 differences between them of over 0.2 eV (0.87 on average) were 58% off, and 86% had the right sign. So rev-vdW-DF2 missed our pass mark (0.2 eV and 25%, with differences under 50% off and 85% right in sign). RPBE met it. Trends between faces are barely tested. No measured case had a halogen, a precursor or a large ligand, or was on Mo or a silicide."], "members": [{"member": "IrAl(110)", "rev-vdW-DF2": 1.38, "r²SCAN+rVV10": 1.48, "optB88-vdW": 1.43, "RPBE": 1.47}, {"member": "Mo(110)", "rev-vdW-DF2": 0.74, "r²SCAN+rVV10": 0.8, "optB88-vdW": 0.82, "RPBE": 0.84}], "agreement": {"margin": 0.05, "all methods but RPBE": {"on_each_member's_sign": {"agree": 2, "disagree": 0}, "on_each_pair's_order": {"agree": 1, "disagree": 0}}, "all methods": {"on_each_member's_sign": {"agree": 2, "disagree": 0}, "on_each_pair's_order": {"agree": 1, "disagree": 0}}, "r²SCAN+rVV10 against rev-vdW-DF2": {"on_each_member's_sign": {"agree": 2, "disagree": 0}, "on_each_pair's_order": {"agree": 1, "disagree": 0}, "mean_difference": 0.08, "mean_absolute_difference_as_percent_of_the_mean_size": 7.5, "mean_absolute_difference_in_changes_between_members_as_percent_of_their_mean_size": 6.3}, "optB88-vdW against rev-vdW-DF2": {"on_each_member's_sign": {"agree": 2, "disagree": 0}, "on_each_pair's_order": {"agree": 1, "disagree": 0}, "mean_difference": 0.065, "mean_absolute_difference_as_percent_of_the_mean_size": 6.1, "mean_absolute_difference_in_changes_between_members_as_percent_of_their_mean_size": 4.7}, "RPBE against rev-vdW-DF2": {"on_each_member's_sign": {"agree": 2, "disagree": 0}, "on_each_pair's_order": {"agree": 1, "disagree": 0}, "mean_difference": 0.095, "mean_absolute_difference_as_percent_of_the_mean_size": 9.0, "mean_absolute_difference_in_changes_between_members_as_percent_of_their_mean_size": 1.6}}}]}